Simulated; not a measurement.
{"material": "amorphous Ta₀.₉Al₀.₁O₁.₇₅N₀.₄₄ on Si", "family": "amorphous insulators on silicon, germanium and other cubic channels", "design": {"channel": "Si", "host": "Ta", "guest": "Al", "share": 0.1, "nitrogen": 0.2}, "what": "one periodic stack of amorphous Ta₀.₉Al₀.₁O₁.₇₅N₀.₄₄ and Si(001), with two interfaces", "formula": "Al4Ta33N19O76Si88", "method": "A stack is periodic, with two abrupt interfaces on Si(001), and has no native oxide, interlayer, hydrogen or fixed charge. The insulator has just enough extra anions to take the electrons of the faces' cut bonds. The insulator was melted and quenched between the faces by the learned potential PET-MAD, with every mass set to 25 u, under restraints that keep the channel whole, its back bonds free of anions, the anions apart and the film unpolarised. Then r²SCAN relaxed it for up to about eight steps at one k-point, with the channel's inner planes held, and lined up the two sides by the potentials at their atoms. The insulator's edges are medians over 6 cells of the glass alone, which PET-MAD quenched and r²SCAN relaxed. They are from PBE0 with 1/ε∞ of exact exchange, in one snapshot of PET-MAD's zero-point and 300 K vibrations. The channel's edges are HSE06's at r²SCAN's lattice, with the valence edge raised as spin–orbit coupling raises r²SCAN's. The code is our DFT code, but for the channel's lattice and spin–orbit shift and the glass's ε∞, which are VASP's.", "check_against_measurements": {"summary": "This method failed its check, against internal photoemission from one group on 12 channels and photoemission from seven groups on silicon. Between channels, a change in the insulator's conduction edge over the channel's valence edge was 0.68 eV off (root mean square), where 0.5 was allowed and predicting no change gives 0.70. A change of insulator was 0.69 eV off for electrons, against 0.64, and 0.87 for holes, against 0.92. Without silica, both were about twice as far off as predicting no change. Against internal photoemission, the conduction edges of insulators other than silica lay 0.5 eV too low on silicon, on average, and 0.5 eV too high on germanium. Barriers for holes were 0.7 eV too high on average, and Al₂O₃'s and HfO₂'s on silicon 0.9 to 2.3 eV too high. Nine of the alloy channels weren't compared, SiGe among them. The channel's gap, which the barrier for electrons subtracts, is unchecked, as are the density, the permittivity and the bonds.", "properties": {}}, "caveats": ["The potential feels no long-range field, and it sets where the ions near the interface end up, and so the interface's dipole. Melting eight pairs again in r²SCAN moved their mean barriers by up to 0.7 eV, and the standard errors leave that out.", "A stack has a gap if r²SCAN gives it over 0.3 eV at its one k-point. The others are averaged in, and the mean is unsound if they are the majority.", "By our own rule, a cell is partly crystallised if its cations' strongest Bragg peak is over half a perfect crystal's. Glassy ones have 0.15 to 0.4 of it, and some lie between.", "The hybrid's gaps of these glasses can miss those of real films by about 2 eV either way. Silica's is 9.9 eV against a measured 8.9 (Afanas'ev and Stesmans, 2000)."], "against_photoemission": "This very pair wasn't compared. In the check's Ta₂O₅ on Si, the barrier for holes is 0.53 eV above one group's measured value. Nitrogen moves the valence edge, and this design may miss by another amount.", "this_stack": {"electron_barrier_ev": -0.137, "hole_barrier_ev": 3.367, "r2scan_gap_at_one_k_point_ev": 0.244}, "mean_of_all_stacks": {"electron_barrier_ev": 0.437, "hole_barrier_ev": 2.794, "percent_with_a_gap": 80.0}, "partly_crystallised": false, "strongest_bragg_peak_of_the_cations": 0.269, "mean_atom_of_the_channel_faces": {"bonds_to_insulator_anions": 2.0, "bonds_to_insulator_cations": 0.0, "bonds_along_the_face": 0.0, "share_with_under_four_bonds": 0.0}, "largest_force_left_ev_angstrom": 0.185, "quench_ps": 13.8, "structure_from_learned_potential": {"lattice_angstrom": [[10.88, 0.0, 0.0], [0.0, 10.88, 0.0], [0.0, 0.0, 32.631]], "sites_fractional": [["Si", 0.0261, 0.0099, 0.42], ["Si", 0.2183, 0.2285, 0.414], ["Si", 0.9745, 0.4786, 0.4184], ["Si", 0.2813, 0.7792, 0.41], ["Si", 0.4861, 0.9765, 0.4114], ["Si", 0.7795, 0.2625, 0.4212], ["Si", 0.5099, 0.5086, 0.4197], ["Si", 0.7131, 0.7253, 0.4261], ["Si", 0.1144, 0.3734, 0.3742], ["Si", 0.3715, 0.1247, 0.375], ["Si", 0.1268, 0.8788, 0.3732], ["Si", 0.3768, 0.6181, 0.3747], ["Si", 0.6255, 0.366, 0.3798], ["Si", 0.8793, 0.1175, 0.3782], ["Si", 0.6281, 0.8633, 0.3748], ["Si", 0.8672, 0.6299, 0.3811], ["Si", 0.994, 0.2454, 0.3332], ["Si", 0.2506, 0.0018, 0.3319], ["Si", 0.9962, 0.7473, 0.3357], ["Si", 0.2459, 0.4974, 0.334], ["Si", 0.5006, 0.2495, 0.3348], ["Si", 0.7505, 0.9977, 0.3352], ["Si", 0.4999, 0.7454, 0.3327], ["Si", 0.748, 0.4993, 0.3365], ["Si", 0.125, 0.125, 0.2917], ["Si", 0.375, 0.375, 0.2917], ["Si", 0.125, 0.625, 0.2917], ["Si", 0.375, 0.875, 0.2917], ["Si", 0.625, 0.125, 0.2917], ["Si", 0.875, 0.375, 0.2917], ["Si", 0.625, 0.625, 0.2917], ["Si", 0.875, 0.875, 0.2917], ["Si", 0.0, 0.0, 0.2501], ["Si", 0.25, 0.25, 0.2501], ["Si", 0.0, 0.5, 0.2501], ["Si", 0.25, 0.75, 0.2501], ["Si", 0.5, 0.0, 0.2501], ["Si", 0.75, 0.25, 0.2501], ["Si", 0.5, 0.5, 0.2501], ["Si", 0.75, 0.75, 0.2501], ["Si", 0.125, 0.375, 0.2084], ["Si", 0.375, 0.125, 0.2084], ["Si", 0.125, 0.875, 0.2084], ["Si", 0.375, 0.625, 0.2084], ["Si", 0.625, 0.375, 0.2084], ["Si", 0.875, 0.125, 0.2084], ["Si", 0.625, 0.875, 0.2084], ["Si", 0.875, 0.625, 0.2084], ["Si", 0.0, 0.25, 0.1667], ["Si", 0.25, 0.0, 0.1667], ["Si", 0.0, 0.75, 0.1667], ["Si", 0.25, 0.5, 0.1667], ["Si", 0.5, 0.25, 0.1667], ["Si", 0.75, 0.0, 0.1667], ["Si", 0.5, 0.75, 0.1667], ["Si", 0.75, 0.5, 0.1667], ["Si", 0.125, 0.125, 0.125], ["Si", 0.375, 0.375, 0.125], ["Si", 0.125, 0.625, 0.125], ["Si", 0.375, 0.875, 0.125], ["Si", 0.625, 0.125, 0.125], ["Si", 0.875, 0.375, 0.125], ["Si", 0.625, 0.625, 0.125], ["Si", 0.875, 0.875, 0.125], ["Si", 0.995, 0.0067, 0.0862], ["Si", 0.2567, 0.2449, 0.0848], ["Si", 0.0005, 0.5, 0.0833], ["Si", 0.2535, 0.7498, 0.0839], ["Si", 0.5028, 0.0036, 0.0812], ["Si", 0.7462, 0.2532, 0.0809], ["Si", 0.4967, 0.5048, 0.0806], ["Si", 0.7572, 0.7484, 0.0848], ["Si", 0.1275, 0.3662, 0.0458], ["Si", 0.3849, 0.1389, 0.0387], ["Si", 0.1296, 0.8884, 0.0495], ["Si", 0.3781, 0.6416, 0.037], ["Si", 0.6238, 0.3819, 0.0375], ["Si", 0.8824, 0.1301, 0.0413], ["Si", 0.6402, 0.8773, 0.0438], ["Si", 0.8894, 0.637, 0.0416], ["Si", 0.0373, 0.221, 0.9999], ["Si", 0.2404, 0.016, 0.0059], ["Si", 0.0087, 0.7891, 0.0014], ["Si", 0.2539, 0.4867, 0.0061], ["Si", 0.468, 0.2966, 0.9915], ["Si", 0.7881, 0.9788, 0.0016], ["Si", 0.5537, 0.7393, 0.9971], ["Si", 0.7407, 0.5326, 0.0026], ["O", 0.2965, 0.714, 0.587], ["Ta", 0.9871, 0.9129, 0.518], ["Ta", 0.6196, 0.1176, 0.4971], ["O", 0.2211, 0.7237, 0.4528], ["Ta", 0.6725, 0.8101, 0.5277], ["Ta", 0.9903, 0.4658, 0.942], ["O", 0.5849, 0.9534, 0.5223], ["N", 0.2467, 0.2988, 0.6039], ["O", 0.5204, 0.5582, 0.6927], ["Al", 0.0869, 0.2592, 0.8843], ["O", 0.2449, 0.246, 0.5263], ["O", 0.5979, 0.3356, 0.8342], ["O", 0.9454, 0.1481, 0.8836], ["O", 0.5671, 0.0329, 0.4479], ["N", 0.1609, 0.8495, 0.7421], ["N", 0.3771, 0.3241, 0.683], ["O", 0.915, 0.8712, 0.7343], ["O", 0.1619, 0.3547, 0.7447], ["N", 0.64, 0.6246, 0.9815], ["Ta", 0.7904, 0.1613, 0.9134], ["Ta", 0.3325, 0.0284, 0.8606], ["O", 0.0366, 0.4894, 0.8094], ["Ta", 0.5556, 0.9823, 0.758], ["Ta", 0.1397, 0.6385, 0.4922], ["O", 0.2996, 0.9273, 0.9719], ["O", 0.6822, 0.7622, 0.591], ["N", 0.3392, 0.7243, 0.815], ["O", 0.7183, 0.3151, 0.914], ["O", 0.0287, 0.336, 0.5745], ["O", 0.6153, 0.6113, 0.4262], ["Ta", 0.4021, 0.6404, 0.6625], ["O", 0.4725, 0.5437, 0.6127], ["O", 0.8772, 0.3728, 0.4332], ["O", 0.2501, 0.8632, 0.8904], ["Ta", 0.3061, 0.4674, 0.9194], ["O", 0.0442, 0.596, 0.7179], ["Ta", 0.2476, 0.7027, 0.8628], ["O", 0.1147, 0.0939, 0.6107], ["O", 0.8576, 0.1285, 0.6082], ["O", 0.2107, 0.3285, 0.9107], ["Ta", 0.0591, 0.9895, 0.7352], ["O", 0.8444, 0.4693, 0.9711], ["O", 0.0527, 0.3587, 0.6646], ["O", 0.0086, 0.0426, 0.683], ["Al", 0.144, 0.7198, 0.7065], ["O", 0.7195, 0.6998, 0.6829], ["O", 0.2048, 0.1059, 0.7317], ["Ta", 0.5601, 0.2476, 0.6899], ["O", 0.4486, 0.978, 0.9004], ["O", 0.827, 0.8974, 0.5386], ["N", 0.9819, 0.9323, 0.4622], ["O", 0.0326, 0.5361, 0.4622], ["O", 0.0239, 0.8834, 0.591], ["O", 0.456, 0.4262, 0.8961], ["O", 0.0581, 0.5776, 0.5945], ["Ta", 0.7825, 0.8209, 0.8376], ["Ta", 0.122, 0.7369, 0.5964], ["O", 0.6392, 0.1226, 0.7879], ["O", 0.6837, 0.8344, 0.8854], ["Ta", 0.986, 0.4379, 0.7113], ["O", 0.7226, 0.6263, 0.7566], ["O", 0.1817, 0.9623, 0.8197], ["O", 0.1373, 0.1146, 0.9875], ["Al", 0.2449, 0.8069, 0.9427], ["N", 0.3622, 0.4089, 0.9777], ["Ta", 0.6748, 0.1445, 0.6103], ["O", 0.2651, 0.558, 0.5209], ["N", 0.6529, 0.9249, 0.7105], ["O", 0.3842, 0.2929, 0.7815], ["Ta", 0.3732, 0.3422, 0.4978], ["O", 0.3136, 0.6631, 0.9233], ["O", 0.9309, 0.3449, 0.7547], ["O", 0.1503, 0.5091, 0.966], ["O", 0.9907, 0.2782, 0.9557], ["Ta", 0.6833, 0.5329, 0.713], ["O", 0.2943, 0.6651, 0.7046], ["Ta", 0.9628, 0.0102, 0.6287], ["N", 0.7208, 0.7634, 0.476], ["Ta", 0.1272, 0.197, 0.564], ["Ta", 0.3081, 0.8627, 0.7818], ["O", 0.6769, 0.1624, 0.5526], ["Ta", 0.302, 0.2488, 0.7319], ["Ta", 0.7569, 0.8088, 0.7355], ["O", 0.5448, 0.843, 0.9596], ["O", 0.1246, 0.1222, 0.4316], ["O", 0.1024, 0.7658, 0.9638], ["N", 0.0803, 0.7544, 0.5298], ["O", 0.2703, 0.3136, 0.4507], ["O", 0.2622, 0.518, 0.6386], ["O", 0.4546, 0.4696, 0.4643], ["N", 0.4823, 0.1397, 0.7278], ["N", 0.5401, 0.2636, 0.6233], ["N", 0.6237, 0.3646, 0.7339], ["Ta", 0.6085, 0.9512, 0.9191], ["O", 0.7417, 0.2022, 0.4655], ["O", 0.1229, 0.7586, 0.6532], ["Ta", 0.3973, 0.3659, 0.6245], ["O", 0.1695, 0.1038, 0.8791], ["O", 0.895, 0.8798, 0.9874], ["O", 0.6098, 0.9914, 0.6195], ["O", 0.833, 0.8978, 0.6442], ["O", 0.0492, 0.0717, 0.5321], ["O", 0.0802, 0.239, 0.8277], ["Ta", 0.983, 0.5813, 0.8537], ["Ta", 0.6683, 0.8325, 0.6418], ["N", 0.4139, 0.99, 0.8091], ["N", 0.485, 0.2192, 0.4968], ["O", 0.7073, 0.1781, 0.6702], ["O", 0.4198, 0.4197, 0.553], ["N", 0.7365, 0.0395, 0.9556], ["O", 0.4898, 0.7808, 0.6512], ["N", 0.8367, 0.6592, 0.836], ["O", 0.4112, 0.1855, 0.8665], ["O", 0.0836, 0.7221, 0.8455], ["O", 0.8302, 0.4708, 0.6885], ["O", 0.966, 0.6123, 0.9142], ["O", 0.5248, 0.6826, 0.534], ["Al", 0.0588, 0.3454, 0.7889], ["O", 0.5082, 0.2353, 0.9475], ["Ta", 0.5484, 0.2719, 0.8899], ["Ta", 0.4064, 0.5958, 0.5592], ["Ta", 0.125, 0.4226, 0.6171], ["O", 0.9912, 0.0701, 0.7814], ["O", 0.4316, 0.8642, 0.7412], ["O", 0.9188, 0.9282, 0.846], ["O", 0.382, 0.8773, 0.428], ["Ta", 0.0406, 0.0533, 0.8372], ["O", 0.2113, 0.5314, 0.8711], ["Ta", 0.5608, 0.2725, 0.7828], ["N", 0.6576, 0.1049, 0.883], ["N", 0.6889, 0.8638, 0.7891], ["O", 0.9878, 0.4007, 0.8866]]}, "structure_after_r2scan": {"lattice_angstrom": [[10.88, 0.0, 0.0], [0.0, 10.88, 0.0], [0.0, 0.0, 32.631]], "sites_fractional": [["Si", 0.0239, 0.0065, 0.4176], ["Si", 0.213, 0.2253, 0.4125], ["Si", 0.9742, 0.4769, 0.4164], ["Si", 0.2848, 0.7789, 0.4095], ["Si", 0.488, 0.9749, 0.4096], ["Si", 0.7811, 0.2621, 0.4198], ["Si", 0.5107, 0.5102, 0.4151], ["Si", 0.7113, 0.7241, 0.4237], ["Si", 0.1144, 0.3727, 0.3731], ["Si", 0.3724, 0.126, 0.3757], ["Si", 0.1283, 0.8755, 0.373], ["Si", 0.3762, 0.6196, 0.3728], ["Si", 0.6272, 0.3648, 0.3788], ["Si", 0.8774, 0.116, 0.3775], ["Si", 0.6278, 0.8621, 0.3732], ["Si", 0.8674, 0.6294, 0.3806], ["Si", 0.9929, 0.2444, 0.3325], ["Si", 0.2516, 0.0019, 0.3321], ["Si", 0.9966, 0.7464, 0.335], ["Si", 0.2454, 0.497, 0.3331], ["Si", 0.5003, 0.2491, 0.3344], ["Si", 0.7498, 0.9971, 0.3342], ["Si", 0.4993, 0.7457, 0.3314], ["Si", 0.7483, 0.4989, 0.3358], ["Si", 0.125, 0.125, 0.2917], ["Si", 0.375, 0.375, 0.2917], ["Si", 0.125, 0.625, 0.2917], ["Si", 0.375, 0.875, 0.2917], ["Si", 0.625, 0.125, 0.2917], ["Si", 0.875, 0.375, 0.2917], ["Si", 0.625, 0.625, 0.2917], ["Si", 0.875, 0.875, 0.2917], ["Si", 0.0, 0.0, 0.2501], ["Si", 0.25, 0.25, 0.2501], ["Si", 0.0, 0.5, 0.2501], ["Si", 0.25, 0.75, 0.2501], ["Si", 0.5, 0.0, 0.2501], ["Si", 0.75, 0.25, 0.2501], ["Si", 0.5, 0.5, 0.2501], ["Si", 0.75, 0.75, 0.2501], ["Si", 0.125, 0.375, 0.2084], ["Si", 0.375, 0.125, 0.2084], ["Si", 0.125, 0.875, 0.2084], ["Si", 0.375, 0.625, 0.2084], ["Si", 0.625, 0.375, 0.2084], ["Si", 0.875, 0.125, 0.2084], ["Si", 0.625, 0.875, 0.2084], ["Si", 0.875, 0.625, 0.2084], ["Si", 0.0, 0.25, 0.1667], ["Si", 0.25, 0.0, 0.1667], ["Si", 0.0, 0.75, 0.1667], ["Si", 0.25, 0.5, 0.1667], ["Si", 0.5, 0.25, 0.1667], ["Si", 0.75, 0.0, 0.1667], ["Si", 0.5, 0.75, 0.1667], ["Si", 0.75, 0.5, 0.1667], ["Si", 0.125, 0.125, 0.125], ["Si", 0.375, 0.375, 0.125], ["Si", 0.125, 0.625, 0.125], ["Si", 0.375, 0.875, 0.125], ["Si", 0.625, 0.125, 0.125], ["Si", 0.875, 0.375, 0.125], ["Si", 0.625, 0.625, 0.125], ["Si", 0.875, 0.875, 0.125], ["Si", 0.9938, 0.0076, 0.0857], ["Si", 0.2536, 0.2455, 0.0845], ["Si", 0.9984, 0.5003, 0.0834], ["Si", 0.2517, 0.7505, 0.0839], ["Si", 0.5014, 0.0041, 0.0814], ["Si", 0.7442, 0.2533, 0.0807], ["Si", 0.4948, 0.5038, 0.0805], ["Si", 0.756, 0.7494, 0.0847], ["Si", 0.1197, 0.3631, 0.045], ["Si", 0.3792, 0.136, 0.0381], ["Si", 0.1252, 0.8856, 0.0489], ["Si", 0.3723, 0.639, 0.0366], ["Si", 0.6196, 0.3793, 0.0369], ["Si", 0.876, 0.1282, 0.0399], ["Si", 0.6335, 0.8739, 0.0437], ["Si", 0.8854, 0.6339, 0.0413], ["Si", 0.0319, 0.2175, 0.9982], ["Si", 0.234, 0.0134, 0.0053], ["Si", 0.0016, 0.7855, 0.002], ["Si", 0.2474, 0.4836, 0.0062], ["Si", 0.4595, 0.2947, 0.9927], ["Si", 0.7814, 0.9724, 0.0019], ["Si", 0.5462, 0.7315, 0.9984], ["Si", 0.7359, 0.5304, 0.003], ["O", 0.2891, 0.7044, 0.5937], ["Ta", 0.9835, 0.9152, 0.5166], ["Ta", 0.622, 0.1142, 0.4933], ["O", 0.2267, 0.7233, 0.4533], ["Ta", 0.6687, 0.8121, 0.5251], ["Ta", 0.9816, 0.4631, 0.942], ["O", 0.578, 0.9536, 0.5204], ["N", 0.2434, 0.3005, 0.6042], ["O", 0.496, 0.5488, 0.6821], ["Al", 0.0672, 0.2522, 0.8872], ["O", 0.2659, 0.2368, 0.5281], ["O", 0.5915, 0.3322, 0.8358], ["O", 0.9303, 0.137, 0.8838], ["O", 0.579, 0.0237, 0.4452], ["N", 0.1424, 0.8372, 0.7416], ["N", 0.3649, 0.3083, 0.6877], ["O", 0.8985, 0.8674, 0.7332], ["O", 0.1635, 0.3345, 0.7499], ["N", 0.6359, 0.6221, 0.9809], ["Ta", 0.7754, 0.1514, 0.914], ["Ta", 0.3189, 0.0211, 0.8609], ["O", 0.0183, 0.4823, 0.8075], ["Ta", 0.543, 0.9744, 0.7621], ["Ta", 0.1353, 0.6395, 0.4902], ["O", 0.2901, 0.9266, 0.9697], ["O", 0.6865, 0.7585, 0.5885], ["N", 0.3192, 0.7213, 0.8135], ["O", 0.7049, 0.3066, 0.9153], ["O", 0.0333, 0.3343, 0.569], ["O", 0.6135, 0.6107, 0.4277], ["Ta", 0.3822, 0.653, 0.6525], ["O", 0.4476, 0.5309, 0.6079], ["O", 0.8786, 0.3715, 0.4324], ["O", 0.231, 0.8589, 0.8902], ["Ta", 0.2932, 0.4617, 0.9194], ["O", 0.0367, 0.5843, 0.714], ["Ta", 0.2317, 0.699, 0.8625], ["O", 0.1069, 0.0979, 0.609], ["O", 0.847, 0.1278, 0.6072], ["O", 0.1987, 0.3247, 0.9083], ["Ta", 0.0427, 0.9795, 0.7349], ["O", 0.8368, 0.4614, 0.9707], ["O", 0.0256, 0.3566, 0.6606], ["O", 0.0044, 0.0376, 0.6819], ["Al", 0.1303, 0.7145, 0.7031], ["O", 0.7042, 0.7008, 0.6807], ["O", 0.2004, 0.0842, 0.7346], ["Ta", 0.5526, 0.2391, 0.6913], ["O", 0.4406, 0.9562, 0.8956], ["O", 0.8214, 0.9062, 0.5359], ["N", 0.9789, 0.9309, 0.461], ["O", 0.0303, 0.5374, 0.4604], ["O", 0.0186, 0.8874, 0.5891], ["O", 0.4424, 0.4188, 0.8953], ["O", 0.0474, 0.5755, 0.5941], ["Ta", 0.7692, 0.8146, 0.8378], ["Ta", 0.1116, 0.7352, 0.5942], ["O", 0.6269, 0.1167, 0.7912], ["O", 0.6778, 0.8242, 0.887], ["Ta", 0.9578, 0.436, 0.7069], ["O", 0.6785, 0.6268, 0.7538], ["O", 0.1691, 0.9605, 0.8184], ["O", 0.1318, 0.1114, 0.9859], ["Al", 0.2347, 0.8016, 0.943], ["N", 0.3537, 0.4059, 0.9766], ["Ta", 0.6643, 0.1475, 0.6088], ["O", 0.2506, 0.5564, 0.523], ["N", 0.6394, 0.9251, 0.7115], ["O", 0.3806, 0.2756, 0.7859], ["Ta", 0.3762, 0.3347, 0.4915], ["O", 0.3021, 0.659, 0.9218], ["O", 0.9254, 0.3353, 0.7503], ["O", 0.1446, 0.5059, 0.9652], ["O", 0.9909, 0.2724, 0.9521], ["Ta", 0.6494, 0.5311, 0.7102], ["O", 0.2865, 0.6814, 0.6969], ["Ta", 0.9575, 0.0123, 0.6271], ["N", 0.719, 0.7672, 0.474], ["Ta", 0.1338, 0.1955, 0.5613], ["Ta", 0.291, 0.8582, 0.7802], ["O", 0.6587, 0.1671, 0.5518], ["Ta", 0.2949, 0.2282, 0.7366], ["Ta", 0.7376, 0.8056, 0.7341], ["O", 0.5285, 0.8333, 0.9599], ["O", 0.1211, 0.1181, 0.43], ["O", 0.0929, 0.7595, 0.9637], ["N", 0.0751, 0.7543, 0.5296], ["O", 0.2508, 0.3086, 0.4518], ["O", 0.2435, 0.5075, 0.6425], ["O", 0.4398, 0.4652, 0.4565], ["N", 0.4785, 0.1316, 0.7295], ["N", 0.5285, 0.2655, 0.6256], ["N", 0.6075, 0.3641, 0.7338], ["Ta", 0.5957, 0.9373, 0.9203], ["O", 0.7485, 0.1988, 0.4646], ["O", 0.098, 0.7592, 0.6511], ["Ta", 0.382, 0.3639, 0.6321], ["O", 0.1558, 0.0987, 0.8783], ["O", 0.8888, 0.8758, 0.9869], ["O", 0.605, 0.9916, 0.6173], ["O", 0.8288, 0.897, 0.6429], ["O", 0.0554, 0.072, 0.5294], ["O", 0.0574, 0.2347, 0.8286], ["Ta", 0.9711, 0.5738, 0.853], ["Ta", 0.6663, 0.8312, 0.6384], ["N", 0.3989, 0.9878, 0.8075], ["N", 0.4885, 0.2142, 0.4845], ["O", 0.6996, 0.1768, 0.6697], ["O", 0.4491, 0.429, 0.5383], ["N", 0.7227, 0.0284, 0.9557], ["O", 0.4877, 0.7829, 0.6461], ["N", 0.8249, 0.6546, 0.8346], ["O", 0.4004, 0.1741, 0.8688], ["O", 0.0682, 0.7169, 0.8444], ["O", 0.8022, 0.474, 0.687], ["O", 0.9568, 0.6075, 0.9129], ["O", 0.517, 0.6919, 0.5328], ["Al", 0.0458, 0.3381, 0.7881], ["O", 0.4976, 0.2306, 0.9482], ["Ta", 0.5372, 0.2668, 0.8917], ["Ta", 0.4053, 0.5856, 0.5532], ["Ta", 0.1119, 0.4199, 0.6151], ["O", 0.9791, 0.0676, 0.7799], ["O", 0.421, 0.8566, 0.7424], ["O", 0.9058, 0.922, 0.8435], ["O", 0.3846, 0.8773, 0.4277], ["Ta", 0.0265, 0.0503, 0.8366], ["O", 0.1937, 0.5291, 0.8709], ["Ta", 0.5547, 0.2688, 0.785], ["N", 0.6429, 0.0965, 0.8838], ["N", 0.6734, 0.8574, 0.7889], ["O", 0.9717, 0.397, 0.8862]]}, "definitions": "The barrier for holes is the channel's valence edge less the insulator's, and that for electrons is the insulator's conduction edge less the channel's. By our own rule, the glass's valence edge passes over one filled level for every 20 anions, which in oxides usually puts it 0.2 to 0.7 eV under the highest, and with nitrogen can put it further. Its conduction edge passes over up to as many empty levels that are spread over fewer than ten atoms.", "run_times": ["r²SCAN and HSE06 on the channel's crystal in our DFT code (8 atoms): 26 s on 16 vCPUs (Intel Xeon).", "melt, quench and vibrations of the glass with PET-MAD, 6 runs (102 atoms): 2,300 to 2,448 s each on 4 vCPUs (AMD EPYC).", "r²SCAN relaxation of the glass in our DFT code, 6 runs (102 atoms): 252 to 1,337 s each on 16 vCPUs (AMD EPYC, Intel Xeon).", "levels of the glass in our DFT code, once with HSE06 and twice with dielectric-dependent PBE0, 6 runs (102 atoms): 304 to 1,390 s each on 16 vCPUs (AMD EPYC, Intel Xeon).", "melt and quench of the insulator on the channel with PET-MAD, 10 runs (220 atoms): 478 to 1,344 s each on 16 vCPUs (AMD EPYC, Intel Xeon).", "r²SCAN relaxation of the stack in our DFT code, 10 runs (220 atoms): 142 to 582 s each on 16 vCPUs (AMD EPYC, Intel Xeon)."]}